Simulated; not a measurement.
{"formula": "Pd2CuZn", "space_group": "Fm-3m", "property": "relaxed structure and formation energy", "method": {"name": "r²SCAN", "program": "dft", "known_error": "On alloys and other crystals with few anions or none in our tests, it missed measured formation enthalpies by 0.05 eV per atom and volumes by 1.5% on average. Its competing phases and elements may have used one too. Put on one zero, their energies agreed within 0.13 meV per atom in nine of ten, but about one magnetic run in fifty ended in another state."}, "notes": ["A learned potential took the relaxation's first steps, and DFT finished it. No distortion of lower symmetry was looked for, except any that an order of spins or orbitals brings, so the crystal may be unstable against one.", "The hull is built from a list of measured and predicted phases of these elements, in the same method. Most of those were relaxed by a learned potential and then loosely by DFT, which in a few left the potential's cell as it was.", "In our tests the cohesive energies of 22 transition metals missed by 0.4 eV per atom on average, and a compound carries its elements' errors in proportion.", "The states at the Fermi level are averaged over about 0.1 eV.", "The formation energy is relative to fcc Pd (ferromagnetic in r²SCAN, unlike the real metal; the moments lower it by about 10 meV per atom), fcc Cu and hcp Zn.", "Our list of phases has no other structure of this formula, so none was compared.", "The relaxed crystal is itself among the listed phases, one from the Materials Project."], "structure": {"cell": {"a": 6.001}, "sites": [["Pd", "8c", 0.25, 0.25, 0.25], ["Cu", "4a", 0, 0, 0], ["Zn", "4b", 0.5, 0.5, 0.5]], "relaxed_in": "r²SCAN", "before_relaxation": {"source": "a calculated one from the Open Quantum Materials Database", "space_group": "Fm-3m", "cell": {"a": 6.07}, "sites": [["Pd", "8c", 0.25, 0.25, 0.25], ["Cu", "4a", 0, 0, 0], ["Zn", "4b", 0.5, 0.5, 0.5]]}}, "values": {"formation_energy_eV_per_atom": -0.421, "energy_above_hull_meV_per_atom": 0, "cohesive_energy_eV_per_atom": 3.81, "band_gap_eV": 0.0, "states_at_fermi_level_per_eV_per_atom": 0.16, "unenhanced_sommerfeld_coefficient_mJ_per_K2_per_mol_of_atoms": 0.37, "density_g_per_cm3": 10.51, "volume_Å3_per_atom": 13.5, "magnetic_order": "none", "dimensions_of_bonding": 3, "is_polar": false, "nearest_neighbours_Å": {"Pd–Cu": 2.6, "Pd–Zn": 2.6}, "neighbours": {"Pd": "4 Cu at 2.60 Å, 4 Zn at 2.60 Å and 6 Pd at 3.00 Å", "Cu": "8 Pd at 2.60 Å and 6 Zn at 3.00 Å", "Zn": "8 Pd at 2.60 Å and 6 Cu at 3.00 Å"}, "lowest_mixture_of_other_formulas": [{"formula": "Pd3Cu2Zn", "space_group": "P-3m1", "share_of_atoms": 0.6, "formation_energy_eV_per_atom": -0.336, "structure_is_by_analogy": true}, {"formula": "Pd4CuZn3", "space_group": "I4/mmm", "share_of_atoms": 0.4, "formation_energy_eV_per_atom": -0.506, "structure_is_from": "Alexandria"}], "energy_above_that_mixture_meV_per_atom": -17}, "notes_on_the_results": {"notes": ["No lower state came from starting with parallel spins."]}, "run_times": {"relaxation_and_ground_state": ["The learned potential PET-MAD, first guess at the structure, which DFT may not use (4 atoms): 12 s on 4 vCPUs (AMD EPYC).", "r²SCAN single point, 4 runs (4 atoms): from 5 s (9×9×9 k-mesh, light settings) to 6 s (9×9×9 k-mesh, spin-polarised, light settings) on 4 vCPUs (AMD EPYC), summing to 23 s.", "r²SCAN relaxation, 2 runs (4 atoms, 5 steps): 9 s (9×9×9 k-mesh) and 18 s (16×16×16 k-mesh) on 4 vCPUs (AMD EPYC).", "r²SCAN single point with band energies (4 atoms, 9×9×9 k-mesh, bands at 145 k-points): 8 s on 4 vCPUs (AMD EPYC).", "Together these used 4.7 vCPU-minutes."]}}